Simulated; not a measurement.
{"formula": "Ba2Ag2Au", "space_group": "Amm2", "property": "Mössbauer parameters", "of": {"nucleus": "197Au"}, "method": {"name": "r²SCAN", "program": "dft", "known_error": "Those of linear gold(I) were 11 to 38% too small, and those of square-planar gold(III) up to 1.9 mm/s off, most of all where the measured one is near zero."}, "notes": ["Spin–orbit coupling is left out, which can move the gradients at and beside Au. In our tests it moved some heavy elements' by next to nothing, and Bi's in Bi₂Se₃ by over half.", "The line was fitted to shifts from −1.47 to +2.45 mm/s, so one outside that range may be further off."], "structure": {"cell": {"a": 4.361, "b": 4.681, "c": 15.233}, "sites": [["Ba", "2a", 0, 0, 0], ["Ba", "2a", 0, 0, 0.2558], ["Ag", "2b", 0.5, 0, 0.4366], ["Ag", "2b", 0.5, 0, 0.6285], ["Au", "2b", 0.5, 0, 0.8226]], "relaxed_in": "r²SCAN", "starting_structure": "a calculated one from the Alexandria database"}, "values": {"sites": {"Au": {"isomer_shift_mm_per_s": null, "quadrupole_splitting_mm_per_s": 2.61, "Vzz_1e21_V_per_m2": 23.4, "asymmetry": 0.56, "Vzz_axis": "along a"}}}, "ground_state": {"method": "r²SCAN", "program": "dft", "energy_above_hull_meV_per_atom": 56, "magnetic_order": "none"}, "notes_on_the_results": {"notes": ["The parameters are for atoms at rest. Velocities are for the γ ray of 77.3 keV. The splitting has the sign of eQVzz, for the ground level's tabulated quadrupole moment Q of +547 mb (Stone, IAEA, INDC(NDS)-0833, 2021).", "At Au the isomer shift comes out as +6.55 mm/s.", "By Löwdin's projections in the DFT code, Au's d orbitals hold 9.73 electrons, and dxy + dx²−y² − (dxz + dyz)/2 − dz² is 0.00, with z along the axis of Vzz. These counts move charge from anions to cations, so they compare only between sites with like neighbours, and to about 0.03 electron. A positive imbalance makes Vzz more positive, but uneven p orbitals, which aren't counted, often outweigh it.", "The isomer shift is against a source in Pt, from the density at the nucleus by a straight line that is fitted to the measured shifts of 12 sites. It misses those by nearly a fifth of their range, so the shift isn't given as a value.", "The remaining notes are on the crystal's structure and ground state.", "Another structure of this formula, one from Alexandria in space group C2/m, lies 25 meV per atom below the crystal."]}, "run_times": {"this_property": ["r²SCAN single point with electric field gradients (5 atoms, 2,688 k-points): 2.9 min on 4 vCPUs (Intel Xeon).", "r²SCAN single point with electric field gradients on a coarser k-mesh as a check (5 atoms, 1,188 k-points): 36 s on 4 vCPUs (Intel Xeon).", "r²SCAN single point (5 atoms, 576 k-points): 70 s on 4 vCPUs (Intel Xeon).", "Together these used 18 vCPU-minutes."]}}